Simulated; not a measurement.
{"material": "amorphous Nd₀.₆Ta₀.₄O₁.₁₆N₀.₅ on GaN", "family": "amorphous insulators on GaN and silicon carbide", "design": {"channel": "GaN", "host": "Nd", "guest": "Ta", "share": 0.4, "nitrogen": 0.3}, "what": "one periodic stack of amorphous Nd₀.₆Ta₀.₄O₁.₁₆N₀.₅ and GaN(0001), with two interfaces", "formula": "Ga120Nd24Ta16H18N142O52", "method": "Quenched from the melt with the learned potential PET-MAD, and partly relaxed in r²SCAN (our DFT code) with the channel's inner planes held. The barriers use this stack's line-up, HSE06 edges for the channel, and dielectric-dependent PBE0 edges for the vibrating glass. The channel is two mirrored halves, whose backs are capped with hydrogen and face each other across a gap.", "check_against_measurements": {"summary": "Barriers for holes were compared with 18 photoemission values from three groups, mostly of simple oxides on GaN. A change of insulator within one group's values was 0.63 eV off, against 1.03 eV for predicting no change, but among the metal oxides alone it was hardly better than predicting no change. Barriers for electrons failed the same check (1.6 eV off, no better than no change), and oxynitrides, the interface's own dipole and the other properties are unchecked.", "properties": {"barrier for holes": {"bar": "missed, with an error in a change of 0.63 eV, where 0.5 was allowed and predicting no change gives 1.03", "least_change_taken_as_resolved": "0.65 eV"}}, "failed": {"barrier for electrons": "an error in a change of 1.63 eV, against a bar of 0.50 and 1.60 for predicting no change"}}, "known_limit": "Against 12 measured cases on GaN and SiC, ten of this method's conduction edges were within about 0.8 eV, as often high as low. MgO's was about 3 eV too low, and that of an oxide of Al and Ti 1.5 eV too high. So a change in the barrier for electrons between insulators was no better than predicting none. Where our DFT code holds a lanthanide's 4f shell in the core, it uses pslibrary's PAW files with an added f projector. That projector was set by agreement with VASP, so a repeat in VASP isn't wholly independent.", "caveats": ["The learned potential treated Nd as La. DFT has Nd with its 4f shell in the core, so the edges leave out any 4f levels.", "By our own rule, a cell is partly crystallised if its cations' strongest Bragg peak is over half a perfect crystal's. Glassy ones have 0.15 to 0.4 of it, and some lie between.", "The hybrid's gaps of these glasses can miss those of real films by about 2 eV either way. Silica's is 9.9 eV against a measured 8.9 (Afanas'ev and Stesmans, 2000), and MgO's barriers on GaN are 2.3 eV for holes and 0.1 for electrons, against a measured 1.2 and 2.8 (Supardan and colleagues, 2019)."], "quench_ps": 13.8, "partly_crystallised": false, "strongest_bragg_peak_of_the_cations": 0.278, "barriers_ev": {"electrons": 0.963, "holes": 0.067}, "r2scan_gap_at_one_k_point_ev": 1.585, "largest_force_left_ev_angstrom": 0.399, "structure_from_learned_potential": {"lattice_angstrom": [[9.567, 5.524, 0.0], [-9.567, 5.524, 0.0], [0.0, 0.0, 48.393]], "sites_fractional": [["Ga", 0.0099, 0.4913, 0.5834], ["Ga", 0.1657, 0.8291, 0.581], ["Ga", 0.0027, 0.9991, 0.584], ["Ga", 0.1765, 0.3291, 0.5792], ["Ga", 0.3348, 0.6631, 0.5644], ["Ga", 0.3386, 0.1622, 0.5828], ["Ga", 0.503, 0.5152, 0.5809], ["Ga", 0.6702, 0.8322, 0.5713], ["Ga", 0.492, 0.988, 0.5802], ["Ga", 0.6661, 0.3359, 0.5818], ["Ga", 0.8366, 0.6676, 0.5792], ["Ga", 0.8222, 0.1606, 0.5818], ["N", 0.1665, 0.6631, 0.5657], ["N", 0.3312, 0.9933, 0.5665], ["N", 0.17, 0.1594, 0.5672], ["N", 0.334, 0.4961, 0.5638], ["N", 0.5039, 0.8316, 0.5635], ["N", 0.5011, 0.3416, 0.5684], ["N", 0.6711, 0.6668, 0.5647], ["N", 0.8356, 0.0014, 0.567], ["N", 0.6581, 0.1626, 0.5676], ["N", 0.8414, 0.4987, 0.5684], ["N", 0.0026, 0.8343, 0.5672], ["N", 0.9999, 0.3226, 0.5679], ["Ga", 0.1603, 0.6664, 0.5249], ["Ga", 0.3326, 0.9998, 0.5266], ["Ga", 0.1673, 0.1641, 0.5271], ["Ga", 0.3333, 0.4939, 0.5237], ["Ga", 0.5034, 0.838, 0.5229], ["Ga", 0.4997, 0.3333, 0.5275], ["Ga", 0.667, 0.6642, 0.5246], ["Ga", 0.8376, 0.0038, 0.5259], ["Ga", 0.666, 0.1671, 0.527], ["Ga", 0.8341, 0.4989, 0.5273], ["Ga", 0.0004, 0.8347, 0.5269], ["Ga", 1.0, 0.3322, 0.5272], ["N", 0.0, 0.5, 0.5129], ["N", 0.1667, 0.8333, 0.5129], ["N", 0.0, 0.0, 0.5129], ["N", 0.1667, 0.3333, 0.5129], ["N", 0.3333, 0.6667, 0.5129], ["N", 0.3333, 0.1667, 0.5129], ["N", 0.5, 0.5, 0.5129], ["N", 0.6667, 0.8333, 0.5129], ["N", 0.5, 0.0, 0.5129], ["N", 0.6667, 0.3333, 0.5129], ["N", 0.8333, 0.6667, 0.5129], ["N", 0.8333, 0.1667, 0.5129], ["Ga", 0.0, 0.5, 0.4724], ["Ga", 0.1667, 0.8333, 0.4724], ["Ga", 0.0, 0.0, 0.4724], ["Ga", 0.1667, 0.3333, 0.4724], ["Ga", 0.3333, 0.6667, 0.4724], ["Ga", 0.3333, 0.1667, 0.4724], ["Ga", 0.5, 0.5, 0.4724], ["Ga", 0.6667, 0.8333, 0.4724], ["Ga", 0.5, 0.0, 0.4724], ["Ga", 0.6667, 0.3333, 0.4724], ["Ga", 0.8333, 0.6667, 0.4724], ["Ga", 0.8333, 0.1667, 0.4724], ["N", 0.1667, 0.6667, 0.4592], ["N", 0.3333, 1.0, 0.4592], ["N", 0.1667, 0.1667, 0.4592], ["N", 0.3333, 0.5, 0.4592], ["N", 0.5, 0.8333, 0.4592], ["N", 0.5, 0.3333, 0.4592], ["N", 0.6667, 0.6667, 0.4592], ["N", 0.8333, 1.0, 0.4592], ["N", 0.6667, 0.1667, 0.4592], ["N", 0.8333, 0.5, 0.4592], ["N", 0.0, 0.8333, 0.4592], ["N", 1.0, 0.3333, 0.4592], ["Ga", 0.1667, 0.6667, 0.4188], ["Ga", 0.3333, 1.0, 0.4188], ["Ga", 0.1667, 0.1667, 0.4188], ["Ga", 0.3333, 0.5, 0.4188], ["Ga", 0.5, 0.8333, 0.4188], ["Ga", 0.5, 0.3333, 0.4188], ["Ga", 0.6667, 0.6667, 0.4188], ["Ga", 0.8333, 1.0, 0.4188], ["Ga", 0.6667, 0.1667, 0.4188], ["Ga", 0.8333, 0.5, 0.4188], ["Ga", 0.0, 0.8333, 0.4188], ["Ga", 1.0, 0.3333, 0.4188], ["N", 0.0, 0.5, 0.4056], ["N", 0.1667, 0.8333, 0.4056], ["N", 0.0, 0.0, 0.4056], ["N", 0.1667, 0.3333, 0.4056], ["N", 0.3333, 0.6667, 0.4056], ["N", 0.3333, 0.1667, 0.4056], ["N", 0.5, 0.5, 0.4056], ["N", 0.6667, 0.8333, 0.4056], ["N", 0.5, 0.0, 0.4056], ["N", 0.6667, 0.3333, 0.4056], ["N", 0.8333, 0.6667, 0.4056], ["N", 0.8333, 0.1667, 0.4056], ["Ga", 0.0, 0.5, 0.3651], ["Ga", 0.1667, 0.8333, 0.3651], ["Ga", 0.0, 0.0, 0.3651], ["Ga", 0.1667, 0.3333, 0.3651], ["Ga", 0.3333, 0.6667, 0.3651], ["Ga", 0.3333, 0.1667, 0.3651], ["Ga", 0.5, 0.5, 0.3651], ["Ga", 0.6667, 0.8333, 0.3651], ["Ga", 0.5, 0.0, 0.3651], ["Ga", 0.6667, 0.3333, 0.3651], ["Ga", 0.8333, 0.6667, 0.3651], ["Ga", 0.8333, 0.1667, 0.3651], ["N", 0.1667, 0.6667, 0.3519], ["N", 0.3333, 1.0, 0.3519], ["N", 0.1667, 0.1667, 0.3519], ["N", 0.3333, 0.5, 0.3519], ["N", 0.5, 0.8333, 0.3519], ["N", 0.5, 0.3333, 0.3519], ["N", 0.6667, 0.6667, 0.3519], ["N", 0.8333, 1.0, 0.3519], ["N", 0.6667, 0.1667, 0.3519], ["N", 0.8333, 0.5, 0.3519], ["N", 0.0, 0.8333, 0.3519], ["N", 1.0, 0.3333, 0.3519], ["H", 0.3333, 1.0, 0.3308], ["H", 0.1667, 0.1667, 0.3308], ["H", 0.3333, 0.5, 0.3308], ["H", 0.5, 0.8333, 0.3308], ["H", 0.6667, 0.6667, 0.3308], ["H", 0.6667, 0.1667, 0.3308], ["H", 0.8333, 0.5, 0.3308], ["H", 0.0, 0.8333, 0.3308], ["H", 1.0, 0.3333, 0.3308], ["Ga", 0.9992, 0.4971, 0.9991], ["Ga", 0.1689, 0.8326, 0.9997], ["Ga", 0.0011, 0.0004, 0.0074], ["Ga", 0.1691, 0.3351, 0.9992], ["Ga", 0.3334, 0.666, 0.0021], ["Ga", 0.3349, 0.1626, 0.9972], ["Ga", 0.5021, 0.5036, 0.9992], ["Ga", 0.6672, 0.8353, 0.9991], ["Ga", 0.495, 0.9948, 0.9985], ["Ga", 0.6664, 0.3344, 0.0083], ["Ga", 0.8304, 0.6684, 0.9993], ["Ga", 0.8338, 0.1677, 0.9986], ["N", 0.1639, 0.6638, 0.0136], ["N", 0.3327, 0.9991, 0.0135], ["N", 0.1708, 0.1677, 0.0127], ["N", 0.3353, 0.4985, 0.0134], ["N", 0.5025, 0.8349, 0.0139], ["N", 0.4969, 0.3331, 0.0127], ["N", 0.667, 0.6689, 0.0135], ["N", 0.834, 0.0024, 0.0135], ["N", 0.6646, 0.1645, 0.0128], ["N", 0.8341, 0.503, 0.0137], ["N", 0.9997, 0.8317, 0.0136], ["N", 0.9997, 0.3322, 0.0133], ["Ga", 0.1664, 0.6663, 0.0537], ["Ga", 0.3335, 0.9999, 0.0533], ["Ga", 0.1693, 0.1689, 0.054], ["Ga", 0.3338, 0.5, 0.0537], ["Ga", 0.5006, 0.8338, 0.0537], ["Ga", 0.4971, 0.3333, 0.0542], ["Ga", 0.6666, 0.6672, 0.0535], ["Ga", 0.8314, 1.0, 0.0544], ["Ga", 0.6661, 0.1637, 0.0542], ["Ga", 0.836, 0.5026, 0.0546], ["Ga", 0.0003, 0.8315, 0.0544], ["Ga", 0.0002, 0.3334, 0.0533], ["N", 0.0, 0.5, 0.0669], ["N", 0.1667, 0.8333, 0.0669], ["N", 0.0, 0.0, 0.0669], ["N", 0.1667, 0.3333, 0.0669], ["N", 0.3333, 0.6667, 0.0669], ["N", 0.3333, 0.1667, 0.0669], ["N", 0.5, 0.5, 0.0669], ["N", 0.6667, 0.8333, 0.0669], ["N", 0.5, 0.0, 0.0669], ["N", 0.6667, 0.3333, 0.0669], ["N", 0.8333, 0.6667, 0.0669], ["N", 0.8333, 0.1667, 0.0669], ["Ga", 0.0, 0.5, 0.1073], ["Ga", 0.1667, 0.8333, 0.1073], ["Ga", 0.0, 0.0, 0.1073], ["Ga", 0.1667, 0.3333, 0.1073], ["Ga", 0.3333, 0.6667, 0.1073], ["Ga", 0.3333, 0.1667, 0.1073], ["Ga", 0.5, 0.5, 0.1073], ["Ga", 0.6667, 0.8333, 0.1073], ["Ga", 0.5, 0.0, 0.1073], ["Ga", 0.6667, 0.3333, 0.1073], ["Ga", 0.8333, 0.6667, 0.1073], ["Ga", 0.8333, 0.1667, 0.1073], ["N", 0.1667, 0.6667, 0.1206], ["N", 0.3333, 1.0, 0.1206], ["N", 0.1667, 0.1667, 0.1206], ["N", 0.3333, 0.5, 0.1206], ["N", 0.5, 0.8333, 0.1206], ["N", 0.5, 0.3333, 0.1206], ["N", 0.6667, 0.6667, 0.1206], ["N", 0.8333, 1.0, 0.1206], ["N", 0.6667, 0.1667, 0.1206], ["N", 0.8333, 0.5, 0.1206], ["N", 0.0, 0.8333, 0.1206], ["N", 1.0, 0.3333, 0.1206], ["Ga", 0.1667, 0.6667, 0.161], ["Ga", 0.3333, 1.0, 0.161], ["Ga", 0.1667, 0.1667, 0.161], ["Ga", 0.3333, 0.5, 0.161], ["Ga", 0.5, 0.8333, 0.161], ["Ga", 0.5, 0.3333, 0.161], ["Ga", 0.6667, 0.6667, 0.161], ["Ga", 0.8333, 1.0, 0.161], ["Ga", 0.6667, 0.1667, 0.161], ["Ga", 0.8333, 0.5, 0.161], ["Ga", 0.0, 0.8333, 0.161], ["Ga", 1.0, 0.3333, 0.161], ["N", 0.0, 0.5, 0.1742], ["N", 0.1667, 0.8333, 0.1742], ["N", 0.0, 0.0, 0.1742], ["N", 0.1667, 0.3333, 0.1742], ["N", 0.3333, 0.6667, 0.1742], ["N", 0.3333, 0.1667, 0.1742], ["N", 0.5, 0.5, 0.1742], ["N", 0.6667, 0.8333, 0.1742], ["N", 0.5, 0.0, 0.1742], ["N", 0.6667, 0.3333, 0.1742], ["N", 0.8333, 0.6667, 0.1742], ["N", 0.8333, 0.1667, 0.1742], ["Ga", 0.0, 0.5, 0.2147], ["Ga", 0.1667, 0.8333, 0.2147], ["Ga", 0.0, 0.0, 0.2147], ["Ga", 0.1667, 0.3333, 0.2147], ["Ga", 0.3333, 0.6667, 0.2147], ["Ga", 0.3333, 0.1667, 0.2147], ["Ga", 0.5, 0.5, 0.2147], ["Ga", 0.6667, 0.8333, 0.2147], ["Ga", 0.5, 0.0, 0.2147], ["Ga", 0.6667, 0.3333, 0.2147], ["Ga", 0.8333, 0.6667, 0.2147], ["Ga", 0.8333, 0.1667, 0.2147], ["N", 0.1667, 0.6667, 0.2279], ["N", 0.3333, 1.0, 0.2279], ["N", 0.1667, 0.1667, 0.2279], ["N", 0.3333, 0.5, 0.2279], ["N", 0.5, 0.8333, 0.2279], ["N", 0.5, 0.3333, 0.2279], ["N", 0.6667, 0.6667, 0.2279], ["N", 0.8333, 1.0, 0.2279], ["N", 0.6667, 0.1667, 0.2279], ["N", 0.8333, 0.5, 0.2279], ["N", 0.0, 0.8333, 0.2279], ["N", 1.0, 0.3333, 0.2279], ["H", 0.3333, 1.0, 0.249], ["H", 0.1667, 0.1667, 0.249], ["H", 0.3333, 0.5, 0.249], ["H", 0.5, 0.8333, 0.249], ["H", 0.6667, 0.6667, 0.249], ["H", 0.6667, 0.1667, 0.249], ["H", 0.8333, 0.5, 0.249], ["H", 0.0, 0.8333, 0.249], ["H", 1.0, 0.3333, 0.249], ["O", 0.0842, 0.4325, 0.9084], ["Ta", 0.8172, 0.9741, 0.8284], ["Nd", 0.8003, 0.8302, 0.6462], ["O", 0.7642, 0.3068, 0.896], ["Ta", 0.7497, 0.3563, 0.7005], ["O", 0.9874, 0.4365, 0.786], ["N", 0.1557, 0.8223, 0.9607], ["O", 0.9468, 0.7492, 0.6712], ["O", 0.6406, 0.3745, 0.6741], ["O", 0.9757, 0.6666, 0.8545], ["O", 0.0994, 0.9248, 0.7147], ["O", 0.8294, 0.8208, 0.843], ["O", 0.1622, 0.7938, 0.6187], ["N", 0.9829, 0.1542, 0.9185], ["N", 0.0539, 0.4932, 0.6216], ["N", 0.9368, 0.6631, 0.7424], ["Ta", 0.4605, 0.8131, 0.9398], ["N", 0.3214, 0.2307, 0.8094], ["Nd", 0.7277, 0.4699, 0.8685], ["O", 0.7825, 0.9805, 0.7371], ["Ta", 0.0208, 0.7217, 0.7067], ["O", 0.6829, 0.6546, 0.7197], ["O", 0.29, 0.2723, 0.8726], ["Nd", 0.2193, 0.6235, 0.7626], ["Nd", 0.4833, 0.6642, 0.7099], ["O", 0.691, 0.1955, 0.773], ["N", 0.9773, 0.486, 0.9595], ["Nd", 0.5989, 0.953, 0.7719], ["Nd", 0.2494, 0.2475, 0.9228], ["O", 0.6727, 0.3486, 0.6198], ["N", 0.1909, 0.7149, 0.7109], ["Nd", 0.6021, 0.7321, 0.8747], ["O", 0.5152, 0.6914, 0.9194], ["O", 0.2458, 0.2204, 0.6718], ["Ta", 0.8118, 0.3088, 0.7995], ["O", 0.0044, 0.1005, 0.8514], ["Nd", 0.1693, 0.6266, 0.875], ["O", 0.2121, 0.4734, 0.7237], ["Ta", 0.9951, 0.6619, 0.945], ["O", 0.6967, 0.3905, 0.735], ["Nd", 0.9626, 0.6644, 0.8086], ["N", 0.167, 0.3386, 0.9606], ["O", 0.6698, 0.5706, 0.9063], ["Ta", 0.672, 0.6665, 0.9391], ["Nd", 0.13, 0.2023, 0.7078], ["N", 0.3429, 0.1479, 0.9586], ["Ta", 0.2886, 0.9172, 0.7992], ["O", 0.7207, 0.9937, 0.8611], ["Nd", 0.1815, 0.9817, 0.6463], ["O", 0.7931, 0.1447, 0.6196], ["O", 0.7646, 0.4273, 0.8179], ["Nd", 0.6422, 0.213, 0.9357], ["O", 0.2283, 0.3454, 0.616], ["O", 0.1079, 0.9068, 0.7946], ["O", 0.652, 0.0024, 0.9144], ["O", 0.1721, 0.0083, 0.9138], ["Nd", 0.9662, 0.923, 0.7613], ["O", 0.5843, 0.5503, 0.8473], ["N", 0.4819, 0.9823, 0.9596], ["O", 0.81, 0.851, 0.9126], ["Ta", 0.3541, 0.3122, 0.7728], ["Nd", 0.3434, 0.0207, 0.719], ["O", 0.0872, 0.4228, 0.8498], ["Nd", 0.0164, 0.2366, 0.638], ["O", 0.0436, 0.3292, 0.683], ["N", 0.6165, 0.8578, 0.6832], ["O", 0.9388, 0.0568, 0.7955], ["O", 0.3534, 0.9144, 0.7629], ["Nd", 0.5758, 0.6275, 0.8048], ["N", 0.9388, 0.5053, 0.6916], ["Ta", 0.8015, 0.0055, 0.9331], ["O", 0.8413, 0.1959, 0.8241], ["Nd", 0.5708, 0.1192, 0.6425], ["O", 0.3481, 0.677, 0.9644], ["N", 0.8279, 0.1658, 0.9596], ["N", 0.9863, 0.0004, 0.6228], ["O", 0.251, 0.9957, 0.8526], ["Ta", 0.7348, 0.5798, 0.748], ["Nd", 0.0139, 0.8909, 0.8771], ["Ta", 0.7552, 0.0181, 0.7], ["O", 0.3318, 0.8194, 0.9153], ["O", 0.5009, 0.5827, 0.6161], ["Nd", 0.2936, 0.6724, 0.6266], ["O", 0.4621, 0.0091, 0.8177], ["Nd", 0.4317, 0.3637, 0.6398], ["O", 0.4713, 0.9183, 0.6159], ["Ta", 0.0153, 0.332, 0.9424], ["O", 0.2942, 0.5934, 0.671], ["N", 0.6813, 0.8451, 0.96], ["Ta", 0.1347, 0.5208, 0.6937], ["Ta", 0.3517, 0.1906, 0.8473], ["O", 0.3777, 0.0204, 0.6753], ["O", 0.2643, 0.4169, 0.7791], ["N", 0.6424, 0.8614, 0.8098], ["Nd", 0.109, 0.2837, 0.8185], ["O", 0.5331, 0.2415, 0.8561], ["N", 0.7823, 0.7, 0.7801], ["Ta", 0.3038, 0.9865, 0.9369], ["O", 0.542, 0.4561, 0.7673], ["O", 0.8152, 0.6757, 0.6167], ["Nd", 0.8842, 0.5401, 0.6396], ["O", 0.4556, 0.7206, 0.7533], ["O", 0.4079, 0.7553, 0.865], ["Nd", 0.5025, 0.996, 0.8664], ["O", 0.011, 0.6838, 0.9074], ["N", 0.275, 0.1826, 0.7441], ["O", 0.4511, 0.097, 0.9091], ["N", 0.3704, 0.1504, 0.6208], ["O", 0.5344, 0.5203, 0.9613], ["N", 0.7074, 0.1663, 0.6965], ["Nd", 0.9184, 0.2364, 0.8767], ["N", 0.211, 0.7292, 0.8062], ["O", 0.913, 0.0431, 0.6801], ["N", 0.8341, 0.6718, 0.9597]]}, "structure_after_r2scan": {"lattice_angstrom": [[9.567, 5.524, 0.0], [-9.567, 5.524, 0.0], [0.0, 0.0, 48.393]], "sites_fractional": [["Ga", 0.0111, 0.4973, 0.5842], ["Ga", 0.1683, 0.8372, 0.5816], ["Ga", 0.006, 0.0058, 0.5854], ["Ga", 0.1778, 0.3328, 0.5803], ["Ga", 0.3362, 0.6645, 0.5676], ["Ga", 0.3429, 0.168, 0.5836], ["Ga", 0.5054, 0.515, 0.5808], ["Ga", 0.6708, 0.8343, 0.5727], ["Ga", 0.4954, 0.994, 0.5809], ["Ga", 0.6697, 0.3391, 0.5821], ["Ga", 0.8376, 0.6724, 0.58], ["Ga", 0.8258, 0.1656, 0.5829], ["N", 0.17, 0.6694, 0.5667], ["N", 0.3345, 0.9988, 0.5668], ["N", 0.173, 0.1641, 0.5676], ["N", 0.336, 0.4984, 0.5641], ["N", 0.5042, 0.8343, 0.5645], ["N", 0.5048, 0.3437, 0.5681], ["N", 0.6723, 0.6698, 0.5648], ["N", 0.8364, 0.0042, 0.5678], ["N", 0.6616, 0.166, 0.5678], ["N", 0.8429, 0.504, 0.5684], ["N", 0.0041, 0.8393, 0.5677], ["N", 0.0025, 0.3283, 0.5684], ["Ga", 0.162, 0.667, 0.5257], ["Ga", 0.333, 0.0006, 0.527], ["Ga", 0.1678, 0.165, 0.5277], ["Ga", 0.3332, 0.4952, 0.5244], ["Ga", 0.5025, 0.8371, 0.5238], ["Ga", 0.5003, 0.3336, 0.5277], ["Ga", 0.6673, 0.6649, 0.525], ["Ga", 0.8376, 0.004, 0.5266], ["Ga", 0.6664, 0.1675, 0.5273], ["Ga", 0.8344, 0.4999, 0.5277], ["Ga", 0.0007, 0.8354, 0.5274], ["Ga", 0.0003, 0.3327, 0.5278], ["N", 0.0, 0.5, 0.5129], ["N", 0.1667, 0.8333, 0.5129], ["N", 0.0, 0.0, 0.5129], ["N", 0.1667, 0.3333, 0.5129], ["N", 0.3333, 0.6667, 0.5129], ["N", 0.3333, 0.1667, 0.5129], ["N", 0.5, 0.5, 0.5129], ["N", 0.6667, 0.8333, 0.5129], ["N", 0.5, 0.0, 0.5129], ["N", 0.6667, 0.3333, 0.5129], ["N", 0.8333, 0.6667, 0.5129], ["N", 0.8333, 0.1667, 0.5129], ["Ga", 0.0, 0.5, 0.4724], ["Ga", 0.1667, 0.8333, 0.4724], ["Ga", 0.0, 0.0, 0.4724], ["Ga", 0.1667, 0.3333, 0.4724], ["Ga", 0.3333, 0.6667, 0.4724], ["Ga", 0.3333, 0.1667, 0.4724], ["Ga", 0.5, 0.5, 0.4724], ["Ga", 0.6667, 0.8333, 0.4724], ["Ga", 0.5, 0.0, 0.4724], ["Ga", 0.6667, 0.3333, 0.4724], ["Ga", 0.8333, 0.6667, 0.4724], ["Ga", 0.8333, 0.1667, 0.4724], ["N", 0.1667, 0.6667, 0.4592], ["N", 0.3333, 1.0, 0.4592], ["N", 0.1667, 0.1667, 0.4592], ["N", 0.3333, 0.5, 0.4592], ["N", 0.5, 0.8333, 0.4592], ["N", 0.5, 0.3333, 0.4592], ["N", 0.6667, 0.6667, 0.4592], ["N", 0.8333, 1.0, 0.4592], ["N", 0.6667, 0.1667, 0.4592], ["N", 0.8333, 0.5, 0.4592], ["N", 0.0, 0.8333, 0.4592], ["N", 1.0, 0.3333, 0.4592], ["Ga", 0.1667, 0.6667, 0.4188], ["Ga", 0.3333, 1.0, 0.4188], ["Ga", 0.1667, 0.1667, 0.4188], ["Ga", 0.3333, 0.5, 0.4188], ["Ga", 0.5, 0.8333, 0.4188], ["Ga", 0.5, 0.3333, 0.4188], ["Ga", 0.6667, 0.6667, 0.4188], ["Ga", 0.8333, 1.0, 0.4188], ["Ga", 0.6667, 0.1667, 0.4188], ["Ga", 0.8333, 0.5, 0.4188], ["Ga", 0.0, 0.8333, 0.4188], ["Ga", 1.0, 0.3333, 0.4188], ["N", 0.0, 0.5, 0.4056], ["N", 0.1667, 0.8333, 0.4056], ["N", 0.0, 0.0, 0.4056], ["N", 0.1667, 0.3333, 0.4056], ["N", 0.3333, 0.6667, 0.4056], ["N", 0.3333, 0.1667, 0.4056], ["N", 0.5, 0.5, 0.4056], ["N", 0.6667, 0.8333, 0.4056], ["N", 0.5, 0.0, 0.4056], ["N", 0.6667, 0.3333, 0.4056], ["N", 0.8333, 0.6667, 0.4056], ["N", 0.8333, 0.1667, 0.4056], ["Ga", 0.0, 0.5, 0.3651], ["Ga", 0.1667, 0.8333, 0.3651], ["Ga", 0.0, 0.0, 0.3651], ["Ga", 0.1667, 0.3333, 0.3651], ["Ga", 0.3333, 0.6667, 0.3651], ["Ga", 0.3333, 0.1667, 0.3651], ["Ga", 0.5, 0.5, 0.3651], ["Ga", 0.6667, 0.8333, 0.3651], ["Ga", 0.5, 0.0, 0.3651], ["Ga", 0.6667, 0.3333, 0.3651], ["Ga", 0.8333, 0.6667, 0.3651], ["Ga", 0.8333, 0.1667, 0.3651], ["N", 0.1667, 0.6667, 0.3519], ["N", 0.3333, 1.0, 0.3519], ["N", 0.1667, 0.1667, 0.3519], ["N", 0.3333, 0.5, 0.3519], ["N", 0.5, 0.8333, 0.3519], ["N", 0.5, 0.3333, 0.3519], ["N", 0.6667, 0.6667, 0.3519], ["N", 0.8333, 1.0, 0.3519], ["N", 0.6667, 0.1667, 0.3519], ["N", 0.8333, 0.5, 0.3519], ["N", 0.0, 0.8333, 0.3519], ["N", 1.0, 0.3333, 0.3519], ["H", 0.3333, 1.0, 0.3308], ["H", 0.1667, 0.1667, 0.3308], ["H", 0.3333, 0.5, 0.3308], ["H", 0.5, 0.8333, 0.3308], ["H", 0.6667, 0.6667, 0.3308], ["H", 0.6667, 0.1667, 0.3308], ["H", 0.8333, 0.5, 0.3308], ["H", 0.0, 0.8333, 0.3308], ["H", 1.0, 0.3333, 0.3308], ["Ga", 0.9987, 0.496, 0.9989], ["Ga", 0.1669, 0.831, 0.9999], ["Ga", 0.0003, 0.0003, 0.0065], ["Ga", 0.1674, 0.3347, 0.9979], ["Ga", 0.3344, 0.6654, 0.0014], ["Ga", 0.3347, 0.1608, 0.9959], ["Ga", 0.5017, 0.5036, 0.9984], ["Ga", 0.669, 0.8342, 0.998], ["Ga", 0.4931, 0.9923, 0.9972], ["Ga", 0.6667, 0.3348, 0.0074], ["Ga", 0.8297, 0.6677, 0.9979], ["Ga", 0.8308, 0.1667, 0.9971], ["N", 0.1649, 0.6628, 0.0134], ["N", 0.3322, 0.998, 0.0131], ["N", 0.1711, 0.1676, 0.012], ["N", 0.3344, 0.4971, 0.013], ["N", 0.5038, 0.8345, 0.0133], ["N", 0.4966, 0.3325, 0.012], ["N", 0.6671, 0.6676, 0.0131], ["N", 0.8335, 0.0032, 0.0131], ["N", 0.6627, 0.1636, 0.0122], ["N", 0.8341, 0.5032, 0.0135], ["N", 0.9977, 0.8311, 0.0134], ["N", 0.9977, 0.3301, 0.0128], ["Ga", 0.1666, 0.666, 0.0534], ["Ga", 0.3337, 1.0, 0.0529], ["Ga", 0.1694, 0.169, 0.0533], ["Ga", 0.3335, 0.4996, 0.0532], ["Ga", 0.5008, 0.8339, 0.0531], ["Ga", 0.497, 0.3333, 0.0535], ["Ga", 0.6667, 0.6671, 0.053], ["Ga", 0.8313, 0.0002, 0.0538], ["Ga", 0.6659, 0.1636, 0.0535], ["Ga", 0.8358, 0.5027, 0.0541], ["Ga", 0.9998, 0.8314, 0.054], ["Ga", 0.9998, 0.3328, 0.0528], ["N", 0.0, 0.5, 0.0669], ["N", 0.1667, 0.8333, 0.0669], ["N", 0.0, 0.0, 0.0669], ["N", 0.1667, 0.3333, 0.0669], ["N", 0.3333, 0.6667, 0.0669], ["N", 0.3333, 0.1667, 0.0669], ["N", 0.5, 0.5, 0.0669], ["N", 0.6667, 0.8333, 0.0669], ["N", 0.5, 0.0, 0.0669], ["N", 0.6667, 0.3333, 0.0669], ["N", 0.8333, 0.6667, 0.0669], ["N", 0.8333, 0.1667, 0.0669], ["Ga", 0.0, 0.5, 0.1073], ["Ga", 0.1667, 0.8333, 0.1073], ["Ga", 0.0, 0.0, 0.1073], ["Ga", 0.1667, 0.3333, 0.1073], ["Ga", 0.3333, 0.6667, 0.1073], ["Ga", 0.3333, 0.1667, 0.1073], ["Ga", 0.5, 0.5, 0.1073], ["Ga", 0.6667, 0.8333, 0.1073], ["Ga", 0.5, 0.0, 0.1073], ["Ga", 0.6667, 0.3333, 0.1073], ["Ga", 0.8333, 0.6667, 0.1073], ["Ga", 0.8333, 0.1667, 0.1073], ["N", 0.1667, 0.6667, 0.1206], ["N", 0.3333, 1.0, 0.1206], ["N", 0.1667, 0.1667, 0.1206], ["N", 0.3333, 0.5, 0.1206], ["N", 0.5, 0.8333, 0.1206], ["N", 0.5, 0.3333, 0.1206], ["N", 0.6667, 0.6667, 0.1206], ["N", 0.8333, 1.0, 0.1206], ["N", 0.6667, 0.1667, 0.1206], ["N", 0.8333, 0.5, 0.1206], ["N", 0.0, 0.8333, 0.1206], ["N", 1.0, 0.3333, 0.1206], ["Ga", 0.1667, 0.6667, 0.161], ["Ga", 0.3333, 1.0, 0.161], ["Ga", 0.1667, 0.1667, 0.161], ["Ga", 0.3333, 0.5, 0.161], ["Ga", 0.5, 0.8333, 0.161], ["Ga", 0.5, 0.3333, 0.161], ["Ga", 0.6667, 0.6667, 0.161], ["Ga", 0.8333, 1.0, 0.161], ["Ga", 0.6667, 0.1667, 0.161], ["Ga", 0.8333, 0.5, 0.161], ["Ga", 0.0, 0.8333, 0.161], ["Ga", 1.0, 0.3333, 0.161], ["N", 0.0, 0.5, 0.1742], ["N", 0.1667, 0.8333, 0.1742], ["N", 0.0, 0.0, 0.1742], ["N", 0.1667, 0.3333, 0.1742], ["N", 0.3333, 0.6667, 0.1742], ["N", 0.3333, 0.1667, 0.1742], ["N", 0.5, 0.5, 0.1742], ["N", 0.6667, 0.8333, 0.1742], ["N", 0.5, 0.0, 0.1742], ["N", 0.6667, 0.3333, 0.1742], ["N", 0.8333, 0.6667, 0.1742], ["N", 0.8333, 0.1667, 0.1742], ["Ga", 0.0, 0.5, 0.2147], ["Ga", 0.1667, 0.8333, 0.2147], ["Ga", 0.0, 0.0, 0.2147], ["Ga", 0.1667, 0.3333, 0.2147], ["Ga", 0.3333, 0.6667, 0.2147], ["Ga", 0.3333, 0.1667, 0.2147], ["Ga", 0.5, 0.5, 0.2147], ["Ga", 0.6667, 0.8333, 0.2147], ["Ga", 0.5, 0.0, 0.2147], ["Ga", 0.6667, 0.3333, 0.2147], ["Ga", 0.8333, 0.6667, 0.2147], ["Ga", 0.8333, 0.1667, 0.2147], ["N", 0.1667, 0.6667, 0.2279], ["N", 0.3333, 1.0, 0.2279], ["N", 0.1667, 0.1667, 0.2279], ["N", 0.3333, 0.5, 0.2279], ["N", 0.5, 0.8333, 0.2279], ["N", 0.5, 0.3333, 0.2279], ["N", 0.6667, 0.6667, 0.2279], ["N", 0.8333, 1.0, 0.2279], ["N", 0.6667, 0.1667, 0.2279], ["N", 0.8333, 0.5, 0.2279], ["N", 0.0, 0.8333, 0.2279], ["N", 1.0, 0.3333, 0.2279], ["H", 0.3333, 1.0, 0.249], ["H", 0.1667, 0.1667, 0.249], ["H", 0.3333, 0.5, 0.249], ["H", 0.5, 0.8333, 0.249], ["H", 0.6667, 0.6667, 0.249], ["H", 0.6667, 0.1667, 0.249], ["H", 0.8333, 0.5, 0.249], ["H", 0.0, 0.8333, 0.249], ["H", 1.0, 0.3333, 0.249], ["O", 0.0576, 0.4293, 0.907], ["Ta", 0.8233, 0.9818, 0.8277], ["Nd", 0.8159, 0.8459, 0.6478], ["O", 0.7203, 0.2628, 0.8881], ["Ta", 0.7528, 0.3721, 0.6998], ["O", 0.989, 0.4109, 0.782], ["N", 0.1485, 0.8171, 0.9613], ["O", 0.9552, 0.7689, 0.6702], ["O", 0.6496, 0.3965, 0.6727], ["O", 0.9261, 0.6398, 0.8584], ["O", 0.0877, 0.9381, 0.7161], ["O", 0.8551, 0.8372, 0.8404], ["O", 0.1717, 0.8206, 0.6198], ["N", 0.9732, 0.1507, 0.9171], ["N", 0.0554, 0.509, 0.6223], ["N", 0.8895, 0.6792, 0.7367], ["Ta", 0.4503, 0.8054, 0.9374], ["N", 0.2798, 0.218, 0.8111], ["Nd", 0.6876, 0.4501, 0.8638], ["O", 0.71, 0.9515, 0.7353], ["Ta", 0.0115, 0.7364, 0.7069], ["O", 0.5981, 0.6057, 0.7213], ["O", 0.2731, 0.262, 0.8767], ["Nd", 0.2073, 0.635, 0.7662], ["Nd", 0.4904, 0.7264, 0.7148], ["O", 0.6789, 0.1949, 0.7721], ["N", 0.975, 0.4823, 0.9598], ["Nd", 0.5617, 0.9579, 0.7812], ["Nd", 0.2255, 0.2257, 0.9231], ["O", 0.6824, 0.3529, 0.6199], ["N", 0.1774, 0.7277, 0.7188], ["Nd", 0.5975, 0.7486, 0.8714], ["O", 0.5196, 0.6926, 0.918], ["O", 0.2507, 0.2359, 0.6709], ["Ta", 0.8077, 0.3155, 0.7965], ["O", 0.0047, 0.1263, 0.847], ["Nd", 0.16, 0.6342, 0.8692], ["O", 0.2159, 0.4957, 0.7273], ["Ta", 0.9952, 0.6569, 0.9445], ["O", 0.6966, 0.3954, 0.7351], ["Nd", 0.9157, 0.6859, 0.8131], ["N", 0.159, 0.3359, 0.9593], ["O", 0.6702, 0.5592, 0.9053], ["Ta", 0.6691, 0.6595, 0.9367], ["Nd", 0.1479, 0.2361, 0.7083], ["N", 0.3406, 0.1437, 0.9571], ["Ta", 0.2464, 0.9061, 0.8056], ["O", 0.7339, 0.0015, 0.863], ["Nd", 0.1952, 0.0084, 0.6485], ["O", 0.8014, 0.1584, 0.6207], ["O", 0.7645, 0.4389, 0.8146], ["Nd", 0.6281, 0.1928, 0.9314], ["O", 0.2252, 0.3483, 0.6169], ["O", 0.0766, 0.8983, 0.7907], ["O", 0.6314, 0.9827, 0.9144], ["O", 0.1564, 0.993, 0.914], ["Nd", 0.9333, 0.9114, 0.7585], ["O", 0.5825, 0.57, 0.8441], ["N", 0.4726, 0.9733, 0.9584], ["O", 0.8025, 0.844, 0.91], ["Ta", 0.3463, 0.3127, 0.7761], ["Nd", 0.3157, 0.015, 0.7244], ["O", 0.0894, 0.4309, 0.8477], ["Nd", 0.0216, 0.2514, 0.6401], ["O", 0.07, 0.364, 0.6827], ["N", 0.6365, 0.8814, 0.6782], ["O", 0.9162, 0.059, 0.7925], ["O", 0.321, 0.9035, 0.7689], ["Nd", 0.538, 0.6339, 0.8012], ["N", 0.944, 0.5237, 0.6915], ["Ta", 0.7937, 0.9992, 0.9314], ["O", 0.8215, 0.2018, 0.8234], ["Nd", 0.5754, 0.1302, 0.6445], ["O", 0.3566, 0.6725, 0.9641], ["N", 0.8187, 0.1642, 0.9577], ["N", 0.9968, 0.0192, 0.6242], ["O", 0.2045, 0.9698, 0.8475], ["Ta", 0.6945, 0.5674, 0.748], ["Nd", 0.9848, 0.8529, 0.8812], ["Ta", 0.7558, 0.0335, 0.6994], ["O", 0.3061, 0.798, 0.9171], ["O", 0.5041, 0.5768, 0.616], ["Nd", 0.2876, 0.702, 0.6305], ["O", 0.4397, 0.9956, 0.8184], ["Nd", 0.4354, 0.3748, 0.6414], ["O", 0.4762, 0.9315, 0.6169], ["Ta", 0.006, 0.3281, 0.9411], ["O", 0.3027, 0.6469, 0.6757], ["N", 0.6989, 0.8474, 0.9595], ["Ta", 0.1413, 0.5463, 0.6975], ["Ta", 0.3054, 0.1713, 0.848], ["O", 0.3751, 0.0292, 0.6795], ["O", 0.2844, 0.4437, 0.7825], ["N", 0.6327, 0.8621, 0.8155], ["Nd", 0.089, 0.2945, 0.8126], ["O", 0.4917, 0.2257, 0.8522], ["N", 0.7496, 0.7007, 0.7783], ["Ta", 0.2936, 0.9756, 0.9361], ["O", 0.5404, 0.4327, 0.7741], ["O", 0.8177, 0.6859, 0.6173], ["Nd", 0.8782, 0.5449, 0.6405], ["O", 0.4435, 0.7309, 0.7622], ["O", 0.4066, 0.7748, 0.8658], ["Nd", 0.526, 0.0228, 0.8639], ["O", 0.0217, 0.6902, 0.9072], ["N", 0.2734, 0.1974, 0.7451], ["O", 0.4314, 0.0705, 0.9063], ["N", 0.38, 0.1643, 0.6214], ["O", 0.5356, 0.5229, 0.9608], ["N", 0.7247, 0.1913, 0.6912], ["Nd", 0.923, 0.2457, 0.8743], ["N", 0.1615, 0.7178, 0.8132], ["O", 0.9327, 0.0674, 0.687], ["N", 0.8328, 0.6653, 0.9583]]}, "definitions": "The barrier for holes is the channel's valence edge less the insulator's, and that for electrons is the insulator's conduction edge less the channel's. By our own rule, the glass's valence edge passes over one filled level for every 20 anions, which in oxides usually puts it 0.2 to 0.7 eV under the highest, and with nitrogen can put it further. Its conduction edge passes over up to as many empty levels that are spread over fewer than ten atoms.", "run_times": ["r²SCAN and HSE06 on the channel's crystal in our DFT code (4 atoms): 11 s on 16 vCPUs (Intel Xeon).", "melt, quench and vibrations of the glass with PET-MAD, 6 runs (93 atoms): 1,713 to 1,900 s each on 4 vCPUs (AMD EPYC).", "r²SCAN relaxation of the glass in our DFT code, 6 runs (93 atoms): 199 to 787 s each on 16 vCPUs (AMD EPYC, Intel Xeon).", "levels of the glass in our DFT code, once with HSE06 and twice with dielectric-dependent PBE0, 6 runs (93 atoms): 204 to 430 s each on 16 vCPUs (AMD EPYC, Intel Xeon).", "melt and quench of the insulator on the channel with PET-MAD, 10 runs (282 atoms): 1,299 to 1,952 s each on 16 vCPUs (AMD EPYC).", "r²SCAN relaxation of the stack in our DFT code, 10 runs (372 atoms): 650 to 1,608 s each on 16 vCPUs (AMD EPYC, Intel Xeon)."]}